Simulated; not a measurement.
{"formula": "Ca3MgU2N6", "space_group": "C2/m", "property": "orbital make-up of the electronic states", "method": {"name": "r²SCAN, with Löwdin's projections of the states", "program": "our DFT code", "known_error": "In our tests on 61 crystals, our DFT code and VASP agreed within 0.05 eV on a centre and 1 point on a share nine times in ten, but another choice of orbitals often changes a share by 10 to 60% of itself, and typically moves a centre by 0.1 eV, or by 0.3 for an early metal's d and 0.7 for a metal's p."}, "notes": ["Our DFT code projects the states on free atoms' orbitals, made orthogonal by Löwdin's method, and our own script averages over energy, so counts and shares are approximate.", "A shell's centre is the mean energy of the middle 80% of its filled states, over all its element's atoms, and its marks are the means around their 10% and 90% points. Its count includes its share of the bonds, so a formally empty shell has one too.", "What a shell has below the lowest energy that is counted, as in the 2s bands of N, O and F, is left out, so its count can be short.", "Energies are from the valence-band top, and states are counted down to −12 eV. A shell may have gaps between its marks, so its centre is a mean and needn't be a level. Weight in a distant band can pull a mark far out, and the centre too.", "In reality the 5f states of U are much changed by spin–orbit coupling and by correlation, which are left out, so their figures are only a rough guide.", "The shares of the highest filled and the lowest empty state are means over any states that are degenerate with them. Those within 0.3 eV can differ, since a flatter band nearby can outweigh that state.", "The rest of the states lies in shells that aren't named, such as most elements' outer s, or in no orbital, as between the atoms. Most metals' empty p shells aren't projected on, so their neighbours' counts and shares take in part of that weight.", "The empty d shell of Ca is projected on for the shares, and not for the counts.", "The d shells of Ca and U are wide enough to take in part of the neighbours' states, so their weight in the filled states can be too high.", "The remaining notes are on the crystal's structure and ground state.", "A partly filled 5f shell has several states in r²SCAN, and a calculation can end in one that is up to 0.1 eV per atom above the lowest, with another gap and another ranking of the magnetic orders. In our tests against measurement, r²SCAN bound U₂N₃ too strongly, by 0.12 to 0.15 eV per atom, though it had UN's formation energy right.", "The ground state's moments on uranium are the spins alone, without the orbital moments that spin–orbit coupling brings. The real moments on uranium, and their order, may be quite different, or they may vanish.", "r²SCAN puts the filled 5f levels of uranium too high and the empty ones too low, so the real gap may be much wider than r²SCAN's.", "With spin–orbit coupling a gap in r²SCAN is usually too narrow, so it needn't be nearer the real one than the gap without.", "r²SCAN can choose the wrong magnetic order, or give one to a crystal that really has none."], "structure": {"cell": {"a": 14.63, "b": 3.508, "c": 6.915, "beta": 104.96}, "sites": [["Ca", "2a", 0, 0, 0], ["Ca", "4i", 0.3392, 0, 0.6638], ["Mg", "2c", 0, 0, 0.5], ["U", "4i", 0.3392, 0, 0.182], ["N", "4i", 0.1619, 0, 0.6028], ["N", "4i", 0.1779, 0, 0.0631], ["N", "4i", 0.4876, 0, 0.2499]], "relaxed_in": "r²SCAN", "starting_structure": "a calculated one from the Alexandria database"}, "values": {"filled_shells": {"U 6d": {"electrons_per_atom": 1.9, "centre_eV": -3.56, "lower_mark_eV": -4.7, "upper_mark_eV": -2.1}, "U 5f": {"electrons_per_atom": 2.7, "centre_eV": -1.47, "lower_mark_eV": -3.3, "upper_mark_eV": 0.0}, "N 2p": {"electrons_per_atom": 4.2, "centre_eV": -2.72, "lower_mark_eV": -4.2, "upper_mark_eV": -1.5}}, "shares_within_0.3_eV_of_the_valence_band_top_percent": {"U 5f": 95, "Ca 3d": 2, "N 2p": 2, "U 6d": 1, "the rest": 1}, "shares_within_0.3_eV_of_the_conduction_band_bottom_percent": {"U 5f": 55, "Ca 3d": 22, "U 6d": 18, "N 2p": 3, "the rest": 3}, "shares_of_the_highest_filled_state_percent": {"U 5f": 96, "N 2p": 1, "U 6d": 1, "Ca 3d": 1}, "shares_of_the_lowest_empty_state_percent": {"Ca 3d": 49, "U 6d": 34, "U 5f": 10, "N 2p": 3, "the rest": 4}}, "ground_state": {"method": "r²SCAN", "program": "our DFT code", "energy_above_hull_meV_per_atom": 41, "magnetic_order": "antiferromagnetic"}, "run_times": {"this_property": ["Our DFT code, r²SCAN single point with density of states, 2 runs (24 atoms, 100 k-points, 576-point k-mesh for the density of states, spin-polarised): 71 to 73 s each on 16 vCPUs (AMD EPYC).", "Of these, the runs added for the analysis of the shells (methods run: r²SCAN) used 19 vCPU-minutes.", "Of these, the runs added for the analysis of the band edges (methods run: r²SCAN) used 19 vCPU-minutes.", "A calculation may also rest on runs that weren't added for it."]}}